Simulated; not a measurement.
{"formula": "RbGdW2O8", "space_group": "C2/c", "property": "magnetic ordering temperature, exchange couplings and magnons", "method": {"name": "r²SCAN fit to collinear orders' energies, with a classical Monte Carlo", "program": "The DFT code and UppASD 6.0.2", "known_error": "Our tests had too few crystals with such spins to give its error."}, "notes": ["These values belong to the calculated collinear order, which may well not be the real one, and another order would have others.", "The couplings are from the energies of collinear orders, with the relaxed crystal held. 16 runs were made, in cells of up to 48 atoms. The k-meshes have 16 to 27 points.", "The magnons are from linear spin-wave theory without anisotropy.", "The Curie–Weiss temperature is much rougher than an ordering temperature, and can have the wrong sign where couplings compete.", "A coupling's neighbours are the number of such pairs that an atom of its first site has, on average.", "With the same couplings, quantum spins S would have mean-field and Curie–Weiss temperatures (S + 1)/S times as large as these classical ones.", "The model leaves out the spins' dipolar energy, which matters where they order at a few kelvin.", "The values leave out spin–orbit coupling.", "The remaining notes are on the crystal's structure and ground state.", "In a wide-gap oxide of Ti, V, Nb, Ta, Mo or W, the gap in r²SCAN is typically 0 to 15% below the measured edge of absorption, by our tests.", "r²SCAN can choose the wrong magnetic order, or give one to a crystal that really has none."], "caution": "The crystal's structure or ground state is in some doubt; see the notes after the results.", "values": {"neel_temperature_K": 0.46, "mean_field_temperature_K": 0.87, "curie_weiss_temperature_K": -0.79, "model_keeps_the_order": true, "magnon_bandwidth_meV": 0.071, "fastest_magnon_speed_km_per_s": 0.036, "slowest_magnon_speed_km_per_s": 0.02, "mean_spins_with_what_they_induce_μB": {"Gd": 7.0}, "chief_couplings": [{"pair": "Gd–Gd", "distance_Å": 4.12, "neighbours": 2, "spins": "opposed", "J_meV": -0.09}, {"pair": "Gd–Gd", "distance_Å": 6.12, "neighbours": 2, "spins": "opposed", "J_meV": 0.0}, {"pair": "Gd–Gd", "distance_Å": 6.89, "neighbours": 2, "spins": "opposed", "J_meV": -0.02}, {"pair": "Gd–Gd", "distance_Å": 7.52, "neighbours": 4, "spins": "parallel", "J_meV": 0.0}, {"pair": "Gd–Gd", "distance_Å": 7.83, "neighbours": 4, "spins": "parallel", "J_meV": 0.0}]}, "structure": {"cell": {"a": 10.729, "b": 10.537, "c": 7.604, "beta": 130.53}, "sites": [["Rb", "4e", 0, 0.1977, 0.25], ["Gd", "4e", 0, 0.7726, 0.25], ["W", "8f", 0.1942, 0.499, 0.732], ["O", "8f", 0.0237, 0.3931, 0.9719], ["O", "8f", 0.1301, 0.0785, 0.6939], ["O", "8f", 0.1881, 0.4291, 0.4379], ["O", "8f", 0.2273, 0.1569, 0.1317]], "relaxed_in": "r²SCAN", "starting_structure": "a measured one from the Crystallography Open Database"}, "ground_state": {"method": "r²SCAN", "program": "dft", "energy_above_hull_meV_per_atom": 0, "magnetic_order": "antiferromagnetic", "kind_of_order_is_decided_in_this_method": false}, "notes_on_the_results": {"notes": ["They are fitted to E = −Σ J e·e over pairs of unit vectors, so a positive J favours parallel spins. There are 7 couplings, out to 8.2 Å, which take in those of longer bonds. Of the couplings, 2 are too small to tell from none, and taken as none. The fit misses the energies by 0.00 meV per spin, where those energies span 0.22 meV per spin.", "All of one atom's couplings add up to: Gd +0.22 meV. In such a sum each counts as positive where it favours this order. In the model, parallel spins lie 0.21 meV per spin above this order, with the structure held.", "In the model this order is stable against every small turn, so no spiral, canting or other order lies lower.", "The remaining notes are on the crystal's structure and ground state.", "Learned potentials relaxed some other structures of this formula and put them higher, and DFT didn't calculate them, so one may still be lower.", "The magnetic order is undecided, since the lowest states are too close to rank with confidence."]}, "run_times": {"this_property": ["r²SCAN single point, 2 runs (24 atoms, 3×3×3 k-mesh, spin-polarised): 20 to 35 s each on 4 vCPUs (AMD EPYC).", "r²SCAN single point, 14 runs (48 atoms, spin-polarised): from 16 s to 38 s (both of those: 18 k-points) on 16 vCPUs (AMD EPYC), summing to 5.4 min.", "UppASD, classical Heisenberg Monte Carlo temperature scan with the model's ground state and spin waves (2 spins and 14 couplings per cell, supercells of some thousands of spins): 18 s on 16 vCPUs (AMD EPYC).", "Together these used 95 vCPU-minutes."]}}